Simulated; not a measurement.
{"formula": "ScAlF6", "space_group": "Fm-3m", "property": "band gap", "method": {"name": "HSE06, without phonons or spin–orbit coupling, but for the values that name the coupling", "program": "dft"}, "structure": {"cell": {"a": 7.626}, "sites": [["Sc", "4a", 0, 0, 0], ["Al", "4b", 0.5, 0.5, 0.5], ["F", "24e", 0.2636, 0, 0]], "relaxed_in": "r²SCAN", "starting_structure": "a calculated one, made by putting other elements into a structure from the Materials Project or the Crystallography Open Database and relaxing it with the learned potential PET-OMat"}, "values": {"band_gap_eV": 9.22, "gap_type": "direct", "valence_top_at": "Γ", "conduction_bottom_at": "Γ", "least_direct_gap_eV": 9.22, "band_gap_with_spin_orbit_eV": 9.2}, "ground_state": {"method": "r²SCAN", "program": "dft", "energy_above_hull_meV_per_atom": 0, "band_gap_eV": 7.34, "magnetic_order": "none"}, "notes_on_the_results": {"notes": ["The gap with spin–orbit coupling is HSE06's, less the 0.02 eV that the coupling takes from the gap in r²SCAN on this structure."], "on_the_method": {"known_error": "In our tests on 19 halides to which it gave over 6 eV, HSE06 was 2 eV narrower than the measured gap on average."}}, "run_times": {"this_property": ["HSE06 single point (8 atoms, 4×4×4 k-mesh): 6 s on 16 vCPUs (Intel Xeon).", "r²SCAN+SOC single point with band energies (8 atoms, 5×5×5 k-mesh, with a search for the band edges over many further k-points): 4 s on 16 vCPUs (AMD EPYC).", "Together these used 2.7 vCPU-minutes.", "Of these, the runs added for a study of the band edges with spin–orbit coupling (methods run: r²SCAN+SOC) used 64 vCPU-seconds.", "A calculation may also rest on runs that weren't added for it."]}}